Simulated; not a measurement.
{"formula": "Ca5LaAu6", "space_group": "Cmmm", "property": "Bader charges", "method": {"name": "r²SCAN, with Bader's analysis of the density", "program": "our DFT code", "known_error": "In our tests on over 100 crystals, our DFT code's and VASP's mean charges of an element differed by 0.01 e in the median, and by about 0.3 e at most, in perchlorates, where our DFT code's match a calculation with all the electrons."}, "notes": ["A Bader charge is not an oxidation state: in a salt it's usually smaller, and in an alloy it also counts how the atoms share the space.", "Our own script averages the atoms' charges, and gives any maximum of the density on a bond between two like atoms of a non-metal or metalloid to those atoms.", "Electrons between the atoms, as in an electride, count as an atom's unless the density has a maximum there.", "The values leave out spin–orbit coupling."], "values": {"mean_charges_e": {"Ca": 1.39, "La": 1.49, "Au": -1.41}, "mean_basin_volumes_Å3": {"Ca": 13.9, "La": 21.8, "Au": 32.9}}, "structure": {"cell": {"a": 5.159, "b": 15.437, "c": 7.245}, "sites": [["Ca", "2a", 0, 0, 0], ["Ca", "4i", 0, 0.3337, 0], ["Ca", "4j", 0, 0.3296, 0.5], ["La", "2d", 0, 0, 0.5], ["Au", "4l", 0, 0.5, 0.2511], ["Au", "8n", 0, 0.166, 0.2463]], "relaxed_in": "r²SCAN", "starting_structure": "a calculated one from the Alexandria database"}, "ground_state": {"method": "r²SCAN", "program": "our DFT code", "energy_above_hull_meV_per_atom": 34, "magnetic_order": "none"}, "run_times": {"this_property": ["Our DFT code, r²SCAN single point with Bader charges (12 atoms, 320 k-points): 13 s on 16 vCPUs (AMD EPYC)."]}}